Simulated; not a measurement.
{"formula": "Cu3Ag", "space_group": "P4/nmm", "property": "relaxed structure and formation energy", "method": {"name": "r²SCAN", "program": "dft", "known_error": "On alloys and other crystals with few anions or none in our tests, it missed measured formation enthalpies by 0.05 eV per atom and volumes by 1.5% on average. Its competing phases and elements may have used one too. Put on one zero, their energies agreed within 0.13 meV per atom in nine of ten, but about one magnetic run in fifty ended in another state."}, "notes": ["A learned potential took the relaxation's first steps, and DFT finished it. No distortion of lower symmetry was looked for, except any that an order of spins or orbitals brings, so the crystal may be unstable against one.", "The hull is built from a list of measured and predicted phases of these elements, in the same method. Most of those were relaxed by a learned potential and then loosely by DFT, which in a few left the potential's cell as it was.", "In our tests the cohesive energies of 22 transition metals missed by 0.4 eV per atom on average, and a compound carries its elements' errors in proportion.", "The states at the Fermi level are averaged over about 0.1 eV.", "A label such as Cu1 counts that element's sites, in the structure's order.", "The formation energy is relative to fcc Cu and fcc Ag."], "values": {"formation_energy_eV_per_atom": 0.057, "energy_above_hull_meV_per_atom": 57, "cohesive_energy_eV_per_atom": 3.58, "band_gap_eV": 0.0, "states_at_fermi_level_per_eV_per_atom": 0.29, "unenhanced_sommerfeld_coefficient_mJ_per_K2_per_mol_of_atoms": 0.68, "density_g_per_cm3": 9.59, "volume_Å3_per_atom": 12.93, "magnetic_order": "none", "dimensions_of_bonding": 3, "is_polar": false, "nearest_neighbours_Å": {"Cu–Cu": 2.48, "Cu–Ag": 2.72}, "neighbours": {"Cu1": "12 Cu (8 at 2.48 and 4 at 2.75 Å)", "Cu2": "8 Cu (4 at 2.48 and 4 at 2.75 Å) and 4 Ag at 2.72 Å", "Cu3": "12 Cu (8 at 2.48 and 4 at 2.75 Å)", "Ag": "4 Cu at 2.72 Å and 8 Ag (4 at 2.75 and 4 at 2.94 Å) [cuboctahedron]"}, "lowest_mixture_of_other_formulas": [{"formula": "Cu", "share_of_atoms": 0.75}, {"formula": "Ag", "share_of_atoms": 0.25}], "energy_above_that_mixture_meV_per_atom": 57}, "structure": {"origin_choice": 2, "cell": {"a": 2.746, "c": 13.712}, "sites": [["Cu", "2c", 0.25, 0.25, 0.0563], ["Cu", "2c", 0.25, 0.25, 0.2809], ["Cu", "2c", 0.25, 0.25, 0.8315], ["Ag", "2c", 0.25, 0.25, 0.5807]], "relaxed_in": "r²SCAN", "before_relaxation": {"source": "a calculated one from the Open Quantum Materials Database", "space_group": "P4/nmm", "origin_choice": 2, "cell": {"a": 2.735, "c": 14.277}, "sites": [["Cu", "2c", 0.25, 0.25, 0.057], ["Cu", "2c", 0.25, 0.25, 0.2844], ["Cu", "2c", 0.25, 0.25, 0.829], ["Ag", "2c", 0.25, 0.25, 0.5785]]}}, "notes_on_the_results": {"notes": ["Learned potentials relaxed some other structures of this formula and put them higher, and DFT didn't calculate them, so one may still be lower. The nearest are in space groups P6_3/mmc, I4/mmm and Pm-3m, and are estimated to lie about 40, 45 and 45 meV per atom higher.", "The relaxed crystal is itself among the listed phases, one from OQMD.", "No lower state came from starting with parallel spins."]}, "run_times": {"relaxation_and_ground_state": ["The learned potential PET-MAD, first guess at the structure, which DFT may not use (8 atoms): 13 s on 4 vCPUs (Intel Xeon).", "r²SCAN single point, 5 runs (8 atoms): from 7 s (324 k-points, light settings) to 15 s (900 k-points) on 4 vCPUs, summing to 47 s.", "r²SCAN relaxation (8 atoms, 392 k-points, 4 steps): 9 s on 4 vCPUs (AMD EPYC).", "r²SCAN single point with band energies (8 atoms, 392 k-points, bands at 213 k-points): 12 s on 4 vCPUs (AMD EPYC).", "Together these used 5.4 vCPU-minutes."]}}